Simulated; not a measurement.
{"formula": "NiPt5Zn6", "space_group": "P2/m", "property": "orbital make-up of the electronic states", "method": {"name": "r²SCAN, with Löwdin's projections of the states", "program": "our DFT code", "known_error": "In our tests on 61 crystals, our DFT code and VASP agreed within 0.05 eV on a centre and 1 point on a share nine times in ten, but another choice of orbitals often changes a share by 10 to 60% of itself, and typically moves a centre by 0.1 eV, or by 0.3 for an early metal's d and 0.7 for a metal's p."}, "notes": ["Our DFT code projects the states on free atoms' orbitals, made orthogonal by Löwdin's method, and our own script averages over energy, so counts and shares are approximate.", "A shell's centre is the mean energy of the middle 80% of its filled states, over all its element's atoms, and its marks are the means around their 10% and 90% points. Its count includes its share of the bonds, so a formally empty shell has one too.", "In our tests against measurement (in arXiv:1505.05245 and arXiv:2007.11150), r²SCAN put the d states of Zn and Cd 1.6 to 3.2 eV too high.", "Energies are from the Fermi level, and states are counted down to −12 eV, or −17 for Zn 3d. A shell may have gaps between its marks, so its centre is a mean and needn't be a level. Weight in a distant band can pull a mark far out, and the centre too.", "Densities of states are of both spins, and are converged to about 5%, except beside narrow peaks and in dips. Those at the Fermi level are averaged over about 0.1 eV, so beside a steep edge they take in its tail.", "These states are calculated without spin–orbit coupling, which would split Pt 5d."], "caution": "Some of these results are doubtful; see the notes after them.", "structure": {"cell": {"a": 4.456, "b": 5.663, "c": 6.619, "beta": 98.04}, "sites": [["Ni", "1a", 0, 0, 0], ["Pt", "1b", 0, 0.5, 0], ["Pt", "2m", 0.3231, 0, 0.6719], ["Pt", "2n", 0.327, 0.5, 0.6653], ["Zn", "2j", 0.5, 0.2446, 0], ["Zn", "4o", 0.1722, 0.2459, 0.3276]], "relaxed_in": "r²SCAN", "starting_structure": "a calculated one from the Alexandria database"}, "values": {"filled_shells": {"Ni 3d": {"electrons_per_atom": 9.1, "centre_eV": -1.39, "lower_mark_eV": -3.1, "upper_mark_eV": -0.8}, "Pt 5d": {"electrons_per_atom": 9.3, "centre_eV": -3.46, "lower_mark_eV": -6.2, "upper_mark_eV": -1.6}, "Zn 3d": {"electrons_per_atom": 10.0, "centre_eV": -7.42, "lower_mark_eV": -7.9, "upper_mark_eV": -6.3}}, "states_at_the_fermi_level_per_eV_per_atom": 0.23, "mean_states_per_eV_per_atom_in_ranges_from_the_fermi_level": {"−1.5 to 0 eV": 0.7, "−0.3 to 0 eV": 0.25, "0 to 0.3 eV": 0.21, "0 to 1.5 eV": 0.26}, "shares_at_the_fermi_level_percent": {"Pt 5d": 30, "Ni 3d": 17, "Zn 3d": 2, "the rest": 51}, "states_at_the_fermi_level_per_eV_per_atom_of_its_element": {"Ni 3d": 0.47, "Pt 5d": 0.16, "Zn 3d": 0.008}}, "ground_state": {"method": "r²SCAN", "program": "our DFT code", "energy_above_hull_meV_per_atom": 8, "magnetic_order": "none"}, "notes_on_the_results": {"notes": ["Within 1.5 eV of the Fermi level the density of states, per eV and atom and averaged over about 0.1 eV, is highest (1.59) at −1.20 eV. Within 1.5 eV of the Fermi level it is lowest (0.20) at +0.25 eV.", "The rest of the states lies in shells that aren't named, such as most elements' outer s, or in no orbital, as between the atoms. At the Fermi level it is so large that the named shells are a poor description. Most metals' empty p shells aren't projected on, so their neighbours' counts and shares take in part of that weight."]}, "run_times": {"this_property": ["Our DFT code, r²SCAN single point with density of states (12 atoms, 336 k-points, 1,800-point k-mesh for the density of states): 56 s on 16 vCPUs (AMD EPYC)."]}}